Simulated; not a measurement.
{"formula": "MnPd3Sb", "space_group": "P4/mmm", "property": "magnetic ground state among collinear orders", "method": {"name": "r²SCAN", "program": "dft", "known_error": "On metals of V to Ni other than oxides and halides in our tests, it told rightly whether a magnet has a net moment or is an antiferromagnet in 82 of 96, made strong magnets' net moments 14% too large on average, and gave moments to 13 of 22 that have no magnetic order. Its competing phases and elements may have used any of our builds. Put on one zero, their energies agreed within 0.13 meV per atom in nine of ten, but about one magnetic run in fifty ended in another state."}, "notes": ["The moments are spins alone, and a site's is that within a sphere whose radius is about 0.4 of its atom's shortest bond.", "A label such as Mn1 counts that element's sites, in the structure's order.", "The values with spin–orbit coupling rest on a further run, with no atom moved and the spins started along c. All the others leave it out.", "Moments that are too large can reverse the polarisation's sign, as they do in iron.", "In our tests r²SCAN made most magnetic metals' net moments too large, a few by over half. A weak moment can be several times too large, and even a large one may not be real."], "caution": "Some of these results are doubtful; see the notes after them.", "values": {"magnetic_order": "ferromagnetic", "kind_of_order_is_decided_in_this_method": true, "net_moment_μB_per_formula_unit": 4.24, "magnetisation_T": 0.59, "site_moments_μB": {"Mn1": 3.98, "Mn2": 4.19, "Pd1": 0.12, "Pd2": 0.05, "Sb1": -0.08, "Sb2": -0.06}, "spin_polarisation_at_fermi_level_percent": -21, "with_spin_orbit": {"sizes_of_spin_moments_μB": {"Mn": {"from": 3.97, "to": 4.18}}, "net_spin_moment_μB_per_formula_unit": 4.2}, "without_it_on_the_same_k_points": {"sizes_of_spin_moments_μB": {"Mn": {"from": 3.97, "to": 4.18}}, "net_spin_moment_μB_per_formula_unit": 4.2}, "list_of_orders": [{"order": "parallel spins", "energy_meV_per_magnetic_atom": 0}, {"order": "spins opposed in none of the Mn2–Mn2 pairs at 4.07 Å and half of the Mn1–Mn2 pairs at 4.74 Å", "energy_meV_per_magnetic_atom": 17.5}, {"order": "spins opposed in half of the Mn2–Mn2 pairs at 4.07 Å and 1/4 of the Mn1–Mn2 pairs at 4.74 Å", "energy_meV_per_magnetic_atom": 21}, {"order": "spins opposed in all of the Mn2–Mn2 pairs at 4.07 Å and half of the Mn1–Mn2 pairs at 4.74 Å", "energy_meV_per_magnetic_atom": 33}]}, "structure": {"cell": {"a": 5.732, "c": 7.595}, "sites": [["Mn", "1a", 0, 0, 0], ["Mn", "2e", 0, 0.5, 0.5], ["Pd", "1b", 0, 0, 0.5], ["Pd", "8r", 0.2485, 0.2485, 0.2468], ["Sb", "1d", 0.5, 0.5, 0.5], ["Sb", "2f", 0, 0.5, 0]], "relaxed_in": "r²SCAN", "starting_structure": "a calculated one from the Alexandria database"}, "ground_state": {"method": "r²SCAN", "program": "dft", "energy_above_hull_meV_per_atom": 88}, "notes_on_the_results": {"notes": ["By their coarse meshes of k-points, the list's energies can be several meV off.", "The polarisation is averaged over about 0.1 eV, and is negative since it favours the minority spin.", "This is the lowest state found from seven collinear starts. The list's distances and energies, per Mn, are from rougher runs with fewer k-points, on the structure relaxed from parallel spins. With the two compared states relaxed and with the full k-points, the best other state lies 6.0 meV per Mn higher. The list leaves out further states, from +27 up."]}}